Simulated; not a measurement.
{"formula": "ZnS", "space_group": "P3m1", "property": "effective masses", "method": {"name": "r²SCAN without spin–orbit coupling or phonons, as the bare bands' conductivity masses, averaged over each edge's carriers at 300 K", "program": "The DFT code and BoltzTraP2 26.3.1", "known_error": "In our tests against HSE06 with spin–orbit coupling, r²SCAN's mean masses were 8% off for the electrons of 12 semiconductors and 13% off for the holes of nine, which were mostly too light."}, "notes": ["A carrier's mass is the harmonic mean over directions.", "The distance to the next band is the least at one k-point, among the states within 0.1 eV of the edge.", "Spin–orbit coupling splits a degenerate valence top, and can make the holes' density-of-states mass lighter.", "The remaining notes are on the crystal's structure and ground state.", "The gap in r²SCAN is typically 20 to 30% too narrow, by our tests."], "caution": "Some of these results are doubtful; see the notes after them.", "values": {"electron_mass_mₑ": 0.22, "electron_masses_by_direction_mₑ": {"in the ab plane": 0.21, "along c": 0.25}, "electron_density_of_states_mass_mₑ": 0.2, "effective_density_of_conduction_states_at_300_K_per_cm3": 2.3e+18, "conduction_bottom_at": "Γ", "distance_to_the_next_conduction_band_eV": 0.01, "hole_mass_mₑ": 1.4, "hole_masses_by_direction_mₑ": {"in the ab plane": 1.1, "along c": 2.8}, "hole_density_of_states_mass_mₑ": 1.9, "effective_density_of_valence_states_at_300_K_per_cm3": 6.7e+19, "valence_top_at": "Γ", "distance_to_the_next_valence_band_eV": 0.0}, "measured": ["Measured on ZnS (hexagonal (C6v)): electron mass 0.28 m_e (single crystal).", "Measured on ZnS (wurtzite, P63mc): electron mass 0.28 m_e (in the basal plane).", "Measured on ZnS (wurtzite, P63mc): electron mass 0.28 m_e (along c).", "Measured on ZnS (phase not stated): electron mass 0.28 m_e (300 K).", "Measured on ZnS (phase not stated): electron mass 0.27 m_e (300 K, zincblende and wurtzite not distinguished).", "Measured on ZnS (phase not stated): hole mass 0.59 m_e.", "Measured on ZnS (P63mc): hole mass 0.49 m_e (in the basal plane, top).", "Measured on ZnS (hexagonal): hole mass 1.4 m_e (along c, heavy hole).", "Measured on ZnS (hexagonal): hole mass 0.49 m_e (in the basal plane, heavy hole).", "Measured on ZnS (wurtzite, P63mc): hole mass 1.4 m_e (along c, A valence band).", "Measured on ZnS (phase not stated): hole mass 0.58 m_e.", "Measured on ZnS (α, P63mc): hole mass 0.5 m_e (in the basal plane).", "Measured on ZnS (phase not stated): hole mass 1.4 m_e (along c)."], "structure": {"cell": {"a": 3.81, "c": 62.266}, "sites": [["Zn", "1a", 0, 0, 0], ["Zn", "1a", 0, 0, 0.1001], ["Zn", "1a", 0, 0, 0.2002], ["Zn", "1a", 0, 0, 0.3501], ["Zn", "1a", 0, 0, 0.5001], ["Zn", "1a", 0, 0, 0.6501], ["Zn", "1a", 0, 0, 0.8], ["Zn", "1b", "1/3", "2/3", 0.1501], ["Zn", "1b", "1/3", "2/3", 0.3001], ["Zn", "1b", "1/3", "2/3", 0.45], ["Zn", "1b", "1/3", "2/3", 0.5501], ["Zn", "1b", "1/3", "2/3", 0.7], ["Zn", "1b", "1/3", "2/3", 0.8499], ["Zn", "1b", "1/3", "2/3", 0.95], ["Zn", "1c", "2/3", "1/3", 0.0501], ["Zn", "1c", "2/3", "1/3", 0.2501], ["Zn", "1c", "2/3", "1/3", 0.4001], ["Zn", "1c", "2/3", "1/3", 0.6001], ["Zn", "1c", "2/3", "1/3", 0.75], ["Zn", "1c", "2/3", "1/3", 0.9], ["S", "1a", 0, 0, 0.0626], ["S", "1a", 0, 0, 0.1627], ["S", "1a", 0, 0, 0.3126], ["S", "1a", 0, 0, 0.4625], ["S", "1a", 0, 0, 0.6126], ["S", "1a", 0, 0, 0.7625], ["S", "1a", 0, 0, 0.9625], ["S", "1b", "1/3", "2/3", 0.1126], ["S", "1b", "1/3", "2/3", 0.2626], ["S", "1b", "1/3", "2/3", 0.4125], ["S", "1b", "1/3", "2/3", 0.5126], ["S", "1b", "1/3", "2/3", 0.6626], ["S", "1b", "1/3", "2/3", 0.8125], ["S", "1b", "1/3", "2/3", 0.9126], ["S", "1c", "2/3", "1/3", 0.0125], ["S", "1c", "2/3", "1/3", 0.2127], ["S", "1c", "2/3", "1/3", 0.3626], ["S", "1c", "2/3", "1/3", 0.5626], ["S", "1c", "2/3", "1/3", 0.7125], ["S", "1c", "2/3", "1/3", 0.8625]], "relaxed_in": "r²SCAN", "starting_structure": "a calculated one from the Materials Project"}, "ground_state": {"method": "r²SCAN", "program": "dft", "energy_above_hull_meV_per_atom": 0, "magnetic_order": "none"}, "notes_on_the_results": {"notes": ["Two bands meet at the valence top, to within 5 meV.", "A check of the slopes at some points suggests that the interpolation makes the holes about 9% too heavy."]}, "run_times": {"this_property": ["r²SCAN single point with band energies, 8 runs (40 atoms, 36 k-points): from 17 s (bands at 16 k-points) to 2.5 min (bands at 160 k-points) on 16 vCPUs (AMD EPYC), summing to 12 min.", "BoltzTraP2, band interpolation and Boltzmann transport (40 atoms, 29 bands, 137 irreducible k-points): 29 s on 4 vCPUs (Intel Xeon).", "Together these used 3.2 vCPU-hours."]}}